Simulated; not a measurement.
{"formula": "C10H12CdO8", "space_group": "C2/c", "property": "electric field gradients and quadrupole couplings", "method": {"name": "r²SCAN+rVV10", "program": "dft", "known_error": "In our tests on 74 crystals, 83 quadrupole couplings of various elements lay typically 10% from the measured ones, and within 25% four times in five, though small ones can be far off."}, "notes": ["The gradients are for atoms at rest. Vzz is the tensor's principal value of largest size. A coupling is the size of eQVzz/h, for the isotope's tabulated quadrupole moment Q (Stone, IAEA, INDC(NDS)-0833, 2021). A site's number counts its element's sites in the structure's order.", "Our tests had no ²H. Where water or a CH₃, NH₃ or NH₄ group turns, a measured coupling is an average, and can be far smaller.", "The remaining notes are on the crystal's structure and ground state.", "The gap in r²SCAN+rVV10 is typically 20 to 30% too narrow, by our tests."], "caution": "Some of these results are doubtful; see the notes after them.", "structure": {"cell": {"a": 11.774, "b": 5.361, "c": 17.832, "beta": 95.59}, "sites": [["Cd", "4e", 0, 0.1881, 0.25], ["H", "8f", 0.04, 0.2074, 0.4875], ["H", "8f", 0.0537, 0.2239, 0.6671], ["H", "8f", 0.1308, 0.5233, 0.5724], ["H", "8f", 0.1769, 0.1098, 0.6958], ["H", "8f", 0.2328, 0.1322, 0.0886], ["H", "8f", 0.2528, 0.1829, 0.8287], ["C", "8f", 0.1312, 0.4751, 0.8322], ["C", "8f", 0.132, 0.227, 0.493], ["C", "8f", 0.1841, 0.4067, 0.5408], ["C", "8f", 0.1971, 0.0696, 0.4521], ["C", "8f", 0.2052, 0.2749, 0.8708], ["O", "8f", 0.0257, 0.4857, 0.8382], ["O", "8f", 0.095, 0.0713, 0.684], ["O", "8f", 0.1379, 0.1021, 0.9067], ["O", "8f", 0.1803, 0.3675, 0.2932]], "relaxed_in": "r²SCAN+rVV10", "starting_structure": "a measured one from the Crystallography Open Database"}, "values": {"sites": {"Cd": {"Vzz_1e21_V_per_m2": 8.14, "asymmetry": 0.06}, "H1": {"Vzz_1e21_V_per_m2": 2.88, "asymmetry": 0.07, "isotope": "2H", "quadrupole_coupling_size_MHz": 0.199, "highest_NQR_line_MHz": 0.153}, "H2": {"Vzz_1e21_V_per_m2": 3.23, "asymmetry": 0.14, "isotope": "2H", "quadrupole_coupling_size_MHz": 0.223, "highest_NQR_line_MHz": 0.176}, "H3": {"Vzz_1e21_V_per_m2": 2.87, "asymmetry": 0.08, "isotope": "2H", "quadrupole_coupling_size_MHz": 0.198, "highest_NQR_line_MHz": 0.153}, "H4": {"Vzz_1e21_V_per_m2": 3.04, "asymmetry": 0.12, "isotope": "2H", "quadrupole_coupling_size_MHz": 0.21, "highest_NQR_line_MHz": 0.164}, "H5": {"Vzz_1e21_V_per_m2": 2.56, "asymmetry": 0.08, "isotope": "2H", "quadrupole_coupling_size_MHz": 0.177, "highest_NQR_line_MHz": 0.136}, "H6": {"Vzz_1e21_V_per_m2": 2.56, "asymmetry": 0.08, "isotope": "2H", "quadrupole_coupling_size_MHz": 0.177, "highest_NQR_line_MHz": 0.136}, "C1": {"Vzz_1e21_V_per_m2": 4.08, "asymmetry": 0.37}, "C2": {"Vzz_1e21_V_per_m2": 2.24, "asymmetry": 0.14}, "C3": {"Vzz_1e21_V_per_m2": 2.11, "asymmetry": 0.2}, "C4": {"Vzz_1e21_V_per_m2": -3.36, "asymmetry": 0.47}, "C5": {"Vzz_1e21_V_per_m2": 3.89, "asymmetry": 0.22}, "O1": {"Vzz_1e21_V_per_m2": -10.4, "asymmetry": 0.79, "Vzz_axis": "at 85° to its shortest bond (to C)", "isotope": "17O", "quadrupole_coupling_size_MHz": 6.47, "highest_NQR_line_MHz": 1.77}, "O2": {"Vzz_1e21_V_per_m2": -13.1, "asymmetry": 0.62, "Vzz_axis": "at 84° to the line to its nearest atom, an H", "isotope": "17O", "quadrupole_coupling_size_MHz": 8.11, "highest_NQR_line_MHz": 2.28}, "O3": {"Vzz_1e21_V_per_m2": 17.6, "asymmetry": 0.8, "Vzz_axis": "at 32° to its shortest bond (to C)", "isotope": "17O", "quadrupole_coupling_size_MHz": 10.9, "highest_NQR_line_MHz": 2.97}, "O4": {"Vzz_1e21_V_per_m2": 9.51, "asymmetry": 0.97, "Vzz_axis": "towards a neighbouring C", "isotope": "17O", "quadrupole_coupling_size_MHz": 5.89, "highest_NQR_line_MHz": 1.57}}}, "ground_state": {"method": "r²SCAN+rVV10", "program": "dft", "energy_above_hull_meV_per_atom": 174, "magnetic_order": "none"}, "notes_on_the_results": {"notes": ["By Löwdin's projections, O1's p orbital along the axis of Vzz holds 1.80 electrons, and the two across it 1.53 each on average; O2's p orbital along the axis of Vzz holds 1.95 electrons, and the two across it 1.60 each on average; O3's p orbital along the axis of Vzz holds 1.25 electrons, and the two across it 1.73 each on average. These counts move charge from anions to cations, so they compare only between sites with like neighbours, and to about 0.03 electron. In our tests such counts followed large changes of a gradient, but not always those of about 10%.", "Where the asymmetry is near 1, Vzz's sign and axis say little."]}, "run_times": {"this_property": ["r²SCAN+rVV10 single point with electric field gradients (62 atoms, 96 k-points): 22 s on 16 vCPUs (AMD EPYC).", "r²SCAN+rVV10 single point (62 atoms, 96 k-points): 39 s on 16 vCPUs (AMD EPYC).", "Together these used 16 vCPU-minutes."]}}